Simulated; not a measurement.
{"formula": "Zr5Fe6Al", "space_group": "Immm", "property": "magnetocrystalline anisotropy and orbital moments", "method": {"name": "r²SCAN with spin–orbit coupling, in the projected form, by second variation, summed by tetrahedra, without the spins' canting", "program": "dft", "known_error": "On 20 ferromagnetic metals in our tests, given their measured structures and orders, it had the measured easy direction for 16 and the anisotropy constant within a factor of two for 10, but another order can reverse its sign. r²SCAN has no unique form for spins that can tilt. On 60 random magnets with small cells, in the DFT code but with smearing, older PAW data and coarser k-meshes, the spin–orbit part in its multicollinear form, which we trust less, differed from the projected form's by a median of 21%, and had the other sign for 6."}, "notes": ["The anisotropy is for 0 K, and includes the dipolar energy. We haven't tested the orbital moments against measurements.", "An element's sites are numbered as they come in the structure.", "The remaining notes are on the crystal's structure and ground state.", "r²SCAN puts the magnetic metals Cr, Fe and Co too low in energy beside many of their compounds, so one that has been made can seem unstable, most of all where that element is among its competing phases.", "r²SCAN can give a metal moments that are too large, or that the real one lacks, and can choose the wrong order."], "caution": "Some of these results are doubtful; see the notes after them.", "values": {"anisotropy_constant_MJ_per_m3": 0.0085, "anisotropy_energy_meV_per_magnetic_atom": 0.0017, "easy_axis": "b", "hard_axis": "a", "direction_is_clear_of_the_k_point_error": false, "spin_magnetisation_T": 0.46, "orbital_moments_μB": {"spins along b": {"Zr1": -0.026, "Zr2": -0.017, "Zr3": -0.022, "Fe1": 0.06, "Fe2": 0.056, "Al": -0.004}, "spins along c": {"Zr1": -0.018, "Zr2": -0.02, "Zr3": -0.021, "Fe1": 0.062, "Fe2": 0.056, "Al": -0.003}}}, "structure": {"cell": {"a": 4.498, "b": 6.372, "c": 13.695}, "sites": [["Zr", "2a", 0, 0, 0], ["Zr", "4i", 0, 0, 0.3438], ["Zr", "4j", 0.5, 0, 0.1709], ["Fe", "4h", 0, 0.2557, 0.5], ["Fe", "8l", 0, 0.2514, 0.164], ["Al", "2d", 0.5, 0, 0.5]], "relaxed_in": "r²SCAN", "starting_structure": "a guess, made by putting other elements into a known structure and scaling its cell"}, "ground_state": {"method": "r²SCAN", "program": "dft", "energy_above_hull_meV_per_atom": 196, "magnetic_order": "ferrimagnetic", "kind_of_order_is_decided_in_this_method": false}, "notes_on_the_results": {"notes": ["Spin–orbit coupling is added to the collinear state by second variation. In r²SCAN the spin moments within atomic spheres are Zr1 −0.52, Zr2 −0.52, Zr3 −0.59, Fe1 2.32, Fe2 2.24, Al −0.11 μB. The magnetic atoms are taken to be those of Fe1 and Fe2.", "The easiest direction comes out as b. Spins along c cost 0.0017 meV per magnetic atom more, and along a, the hardest, 0.0451. The barrier between the first two is K = 0.0085 MJ/m³, to within about 0.0255 from the k-points and how they are summed. K is too near its error, so which direction is easier isn't settled.", "In meV per magnetic atom, the energy along c less that along b is made of +0.0014 from spin–orbit coupling in second variation with smearing, −0.0006 from removing the smearing and +0.0009 from the dipolar fields between the atoms (without a sample's shape). Half the change in each element's spin–orbit energy is Zr −0.0069, Fe +0.0083, Al +0.0008. That splits what two elements cause together equally between them, and would add up to the first part if second order were exact.", "Orbital moments are means over a site's atoms, projected on orthogonalised (Löwdin) atomic orbitals, in second variation, and positive where parallel to the atom's spin.", "The anisotropy field 2|K|/M would be 0.046 T and the hardness 0.22, but no field, magnetic hardness or energy product is given as a value, since K's sign isn't settled.", "The elements' parts nearly cancel, so second variation may be far off a self-consistent result.", "The dipolar part is summed over the spin density of the run without spin–orbit coupling. It leaves out each atom's field on itself, taking an atom to be all the points that lie nearest to it. With touching spheres as the atoms, it would be +0.0011 meV per magnetic atom, in place of +0.0009.", "In its projected form, r²SCAN sees the spin density only along the direction that is being tested, so a tilt of the spins away from that direction has no exchange field. Symmetry lets the spins cant when they lie along some of these directions. The projected form leaves out the energy of that canting, which can exceed the whole anisotropy, and reverse its sign.", "The finest k-mesh has 1,944 points. The directions' energies are summed on it by tetrahedra, which have no smearing but converge more slowly with the k-mesh. The density, the spin and orbital moments and the elements' shares have a Gaussian smearing of 0.1 eV. The PAW data and the cutoff, of 561 eV, are the defaults of the DFT code.", "The remaining notes are on the crystal's structure and ground state.", "The magnetic order is undecided, since the lowest states are too close to rank with confidence."]}, "run_times": {"this_property": ["r²SCAN single point (12 atoms, 243 k-points, spin-polarised): 50 s on 4 vCPUs (Intel Xeon).", "NumPy and SciPy, dipolar sum over the spin density: 9 s on 4 vCPUs (Intel Xeon).", "r²SCAN single point with force-theorem magnetic anisotropy, continued from the converged state (12 atoms, 243 k-points, 1,944-point k-mesh for the non-self-consistent bands, spin-polarised): 7.6 min on 4 vCPUs (Intel Xeon).", "Together these used 34 vCPU-minutes."]}}